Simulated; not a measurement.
{"formula": "CsLiPuCl6", "space_group": "P-31c", "property": "effective masses", "method": {"name": "r²SCAN+rVV10 without spin–orbit coupling or phonons, as the bare bands' conductivity masses, averaged over each edge's carriers at 300 K", "program": "The DFT code and BoltzTraP2 26.3.1"}, "notes": ["A carrier's mass is the harmonic mean over directions.", "The distance to the next band is the least at one k-point, among the states within 0.1 eV of the edge.", "The masses are averaged over magnetic domains.", "A density-of-states mass is that of one band with both spins which would hold as many carriers.", "The moments are held in their order, which a real crystal may have lost at 300 K. Another order, even of nearly the same energy, can halve or double a heavy mass.", "Values are capped at 50 mₑ. A heavier mass is only rough, and the interpolation's noise can make it far too light.", "In reality an actinide's 5f bands are much changed by spin–orbit coupling and by correlation, which are left out, so the figures for any edge that is made of them are only a rough guide.", "The remaining notes are on the crystal's structure and ground state.", "A partly filled 5f shell has several states in r²SCAN, and a calculation can end in one that is up to 0.1 eV per atom above the lowest, with another gap and another ranking of the magnetic orders.", "r²SCAN puts the filled 5f levels of plutonium too high and the empty ones too low, so the real gap may be much wider than r²SCAN's, as it was by 1.5 to 2 eV in our tests of three dioxides.", "With spin–orbit coupling a gap in r²SCAN+rVV10 is usually too narrow, so it needn't be nearer the real one than the gap without.", "r²SCAN+rVV10 can choose the wrong magnetic order, or give one to a crystal that really has none."], "caution": "Some of these results are doubtful; see the notes after them.", "structure": {"cell": {"a": 6.673, "c": 15.479}, "sites": [["Cs", "2b", 0, 0, 0], ["Li", "2c", "1/3", "2/3", 0.25], ["Pu", "2d", "2/3", "1/3", 0.25], ["Cl", "12i", -0.0045, 0.3641, 0.655]], "relaxed_in": "r²SCAN+rVV10", "starting_structure": "a calculated one from the Alexandria database"}, "values": {"electron_mass_mₑ": 47, "electron_masses_by_direction_mₑ": {"in the ab plane": 32, "along c": "over 50"}, "electron_density_of_states_mass_mₑ": 14, "effective_density_of_conduction_states_at_300_K_per_cm3": 1.3e+21, "conduction_bottom_at": "M", "distance_to_the_next_conduction_band_of_its_spin_eV": 0.0, "distance_to_the_conduction_bottom_of_the_other_spin_eV": 1.03, "hole_mass_mₑ": 8.5, "hole_masses_by_direction_mₑ": {"in the ab plane": 5.8, "along c": "over 50"}, "hole_density_of_states_mass_mₑ": 5.3, "effective_density_of_valence_states_at_300_K_per_cm3": 3e+20, "valence_top_at": "Γ", "distance_to_the_next_valence_band_of_its_spin_eV": 0.0, "distance_to_the_valence_top_of_the_other_spin_eV": 0.8}, "ground_state": {"method": "r²SCAN+rVV10", "program": "dft", "energy_above_hull_meV_per_atom": 45, "magnetic_order": "ferromagnetic", "kind_of_order_is_decided_in_this_method": false}, "notes_on_the_results": {"notes": ["Electrons, whose edge lies at M: 32.5 mₑ in the ab plane and 360 along c, with a harmonic mean of 46.7. Their density-of-states mass, that of one band with both spins which would hold as many carriers as all their valleys do, is 14.1 mₑ. At the edge's own wavevector, the next band of its spin lies 0.01 eV higher. Among the states within 0.1 eV of the edge, that vertical distance falls to zero. The other spin's edge lies about 1.03 eV higher.", "Holes, whose edge lies at Γ: 5.80 mₑ in the ab plane and 150 along c, with a harmonic mean of 8.53. Their density-of-states mass, that of one band with both spins which would hold as many carriers as all their valleys do, is 5.28 mₑ. At the edge's own wavevector, the next band of its spin lies 0.02 eV lower. Among the states within 0.1 eV of the edge, that vertical distance falls to zero. The other spin's edge lies about 0.80 eV lower.", "HSE06 puts a band edge in another valley, so the masses may differ from these.", "The gap of these bands, 1.20 eV, is well under HSE06's, 2.88, so their edges may be other states than the real ones, or have other shapes.", "The remaining notes are on the crystal's structure and ground state.", "The ground state's moments on plutonium are the spins alone, without the orbital moments that spin–orbit coupling brings. The real moments on plutonium, and their order, may be quite different, or they may vanish.", "The magnetic order is undecided, since the lowest states are too close to rank with confidence.", "A distortion to a lower symmetry strains the crystal by up to 1.4% and shifts atoms by up to 0.06 Å, which is averaged out in the structure that is given."], "on_the_method": {"known_error": "We have no test on magnets or on bands as narrow as its electrons' and holes', whose masses depend strongly on the functional, and whose real carriers often hop as small polarons."}}, "run_times": {"this_property": ["r²SCAN+rVV10 single point with band energies, 6 runs (18 atoms, 75 k-points, spin-polarised): from 82 s (bands at 32 k-points) to 4.2 min (bands at 320 k-points) on 16 vCPUs, summing to 17 min.", "BoltzTraP2, band interpolation and Boltzmann transport (18 atoms, 12 bands, 180 irreducible k-points): 5 s on 4 vCPUs (Intel Xeon).", "Together these used 4.5 vCPU-hours."]}}